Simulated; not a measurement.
{"formula": "V2Se9", "space_group": "C2/c", "property": "electric field gradients and quadrupole couplings", "method": {"name": "r²SCAN+rVV10", "program": "dft", "known_error": "In our tests on 74 crystals, none a known magnet or with a U, 83 quadrupole couplings lay typically 10% from the measured ones, but small ones can be far off, and in four salts with nearly degenerate d orbitals Fe's Mössbauer splittings were mostly 1.6 to 3 times too large."}, "notes": ["The gradients are for atoms at rest. Vzz is the tensor's principal value of largest size. A coupling is the size of eQVzz/h, for the isotope's tabulated quadrupole moment Q (Stone, IAEA, INDC(NDS)-0833, 2021). A site's number counts its element's sites in the structure's order.", "The gradients are those of the magnetic state, whose order, uneven filling of the orbitals or slight distortion can give a site a gradient or an asymmetry that the structure's symmetry forbids. Where it makes a site's atoms differ, the largest is given. An NQR line leaves out the hyperfine field of that order, which would split it.", "The remaining notes are on the crystal's structure and ground state.", "Without a U, the gap in r²SCAN+rVV10 of a compound with moments on an open d shell can be several times too narrow.", "r²SCAN+rVV10 can choose the wrong magnetic order, or give one to a crystal that really has none."], "values": {"sites": {"V": {"Vzz_1e21_V_per_m2": 3.28, "asymmetry": 0.73, "Vzz_axis": "at 38° to its shortest bond (to Se)", "isotope": "51V", "quadrupole_coupling_size_MHz": 4.13, "highest_NQR_line_MHz": 0.834}, "Se1": {"Vzz_1e21_V_per_m2": 54.5, "asymmetry": 0.03}, "Se2": {"Vzz_1e21_V_per_m2": 33.1, "asymmetry": 0.61}, "Se3": {"Vzz_1e21_V_per_m2": 45.7, "asymmetry": 0.02}, "Se4": {"Vzz_1e21_V_per_m2": 43.6, "asymmetry": 0.15}, "Se5": {"Vzz_1e21_V_per_m2": 38.4, "asymmetry": 0.07}}}, "structure": {"cell": {"a": 10.705, "b": 12.461, "c": 8.146, "beta": 94.73}, "sites": [["V", "8f", 0.126, 0.2328, 0.4117], ["Se", "4e", 0, 0.0852, 0.25], ["Se", "8f", 0.0599, 0.1512, 0.9609], ["Se", "8f", 0.1011, 0.3109, 0.1093], ["Se", "8f", 0.1658, 0.341, 0.676], ["Se", "8f", 0.2396, 0.4139, 0.4441]], "relaxed_in": "r²SCAN+rVV10", "starting_structure": "a guess, made by putting other elements into another crystal's structure, and relaxing or resizing it with learned potentials"}, "ground_state": {"method": "r²SCAN+rVV10", "program": "dft", "energy_above_hull_meV_per_atom": 0, "magnetic_order": "antiferromagnetic"}, "notes_on_the_results": {"notes": ["By Löwdin's projections, V's d orbitals hold 3.87 electrons, and dxy + dx²−y² − (dxz + dyz)/2 − dz² is +0.20, with z along the axis of Vzz. These counts move charge from anions to cations, so they compare only between sites with like neighbours, and to about 0.03 electron. A positive imbalance makes Vzz more positive, but uneven p orbitals, which aren't counted, often outweigh it.", "The remaining notes are on the crystal's structure and ground state.", "The crystal's relaxation began in space group P-1 with 22 atoms in the primitive cell, and ended within 0.03 Å of the higher symmetry of space group C2/c."]}, "run_times": {"this_property": ["r²SCAN+rVV10 single point with electric field gradients (44 atoms, 48 k-points, spin-polarised): 5.8 min on 16 vCPUs (AMD EPYC).", "r²SCAN+rVV10 single point (44 atoms, 48 k-points, spin-polarised): 5.3 min on 16 vCPUs (AMD EPYC).", "Together these used 3.0 vCPU-hours."]}}